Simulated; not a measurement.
{"formula": "BaAu3Si2", "space_group": "C2/m", "property": "orbital make-up of the electronic states", "method": {"name": "r²SCAN, with Löwdin's projections of the states", "program": "our DFT code", "known_error": "In our tests on 61 crystals, our DFT code and VASP agreed within 0.05 eV on a centre and 1 point on a share nine times in ten, but another choice of orbitals often changes a share by 10 to 60% of itself, and typically moves a centre by 0.1 eV, or by 0.3 for an early metal's d and 0.7 for a metal's p."}, "notes": ["Our DFT code projects the states on free atoms' orbitals, made orthogonal by Löwdin's method, and our own script averages over energy, so counts and shares are approximate.", "A shell's centre is the mean energy of the middle 80% of its filled states, over all its element's atoms, and its marks are the means around their 10% and 90% points. Its count includes its share of the bonds, so a formally empty shell has one too.", "Energies are from the Fermi level, and states are counted down to −12 eV, or −17 for Ba 5p and Si 3p. A shell may have gaps between its marks, so its centre is a mean and needn't be a level. Weight in a distant band can pull a mark far out, and the centre too.", "Densities of states are of both spins, and are converged to about 5%, except beside narrow peaks and in dips. Those at the Fermi level are averaged over about 0.1 eV, so beside a steep edge they take in its tail.", "The rest of the states lies in shells that aren't named, such as most elements' outer s, or in no orbital, as between the atoms. Most metals' empty p shells aren't projected on, so their neighbours' counts and shares take in part of that weight.", "The empty d shell of Ba is projected on for the shares, and not for the counts.", "The d shell of Ba is wide enough to take in part of the neighbours' states, so its weight at the Fermi level can be too high.", "These states are calculated without spin–orbit coupling, which would split Au 5d and Ba 5p."], "values": {"filled_shells": {"Ba 5p": {"electrons_per_atom": 6.0, "centre_eV": -14.13, "lower_mark_eV": -14.2, "upper_mark_eV": -13.8}, "Au 5d": {"electrons_per_atom": 9.6, "centre_eV": -5.48, "lower_mark_eV": -7.2, "upper_mark_eV": -4.2}, "Si 3p": {"electrons_per_atom": 3.2, "centre_eV": -4.0, "lower_mark_eV": -7.8, "upper_mark_eV": -0.9}}, "states_at_the_fermi_level_per_eV_per_atom": 0.24, "mean_states_per_eV_per_atom_in_ranges_from_the_fermi_level": {"−1.5 to 0 eV": 0.29, "−0.3 to 0 eV": 0.26, "0 to 0.3 eV": 0.24, "0 to 1.5 eV": 0.35}, "shares_at_the_fermi_level_percent": {"Ba 5d": 32, "Si 3p": 26, "Au 5d": 9, "the rest": 33}, "states_at_the_fermi_level_per_eV_per_atom_of_its_element": {"Ba 5d": 0.46, "Au 5d": 0.041, "Si 3p": 0.18}}, "structure": {"cell": {"a": 12.596, "b": 4.705, "c": 4.831, "beta": 109.4}, "sites": [["Ba", "2a", 0, 0, 0], ["Au", "2d", 0, 0.5, 0.5], ["Au", "4i", 0.246, 0, 0.669], ["Si", "4i", 0.3042, 0, 0.2072]], "relaxed_in": "r²SCAN", "starting_structure": "a calculated one from the Alexandria database"}, "ground_state": {"method": "r²SCAN", "program": "our DFT code", "energy_above_hull_meV_per_atom": 16, "magnetic_order": "none"}, "notes_on_the_results": {"notes": ["Within 1.5 eV of the Fermi level the density of states, per eV and atom and averaged over about 0.1 eV, is highest (0.45) at +0.75 eV. Within 1.5 eV of the Fermi level it is lowest (0.21) at −0.95 eV."]}, "run_times": {"this_property": ["Our DFT code, r²SCAN single point with density of states, 2 runs (6 atoms, 8×8×8 k-mesh, 15×15×15 k-mesh for the density of states): 29 to 34 s each on 16 vCPUs (AMD EPYC).", "Of these, the runs added for the analysis of the shells (methods run: r²SCAN) used 7.7 vCPU-minutes.", "Of these, the runs added for the analysis of the Fermi level (methods run: r²SCAN) used 9.1 vCPU-minutes.", "A calculation may also rest on runs that weren't added for it."]}}